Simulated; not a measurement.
{"formula": "BaPt2SbAs", "space_group": "P2_1/m", "property": "optical response and colour of a metal", "method": {"name": "r²SCAN", "program": "dft", "known_error": "In our tests on 21 metals, its reflectance near 633 nm missed the measured one by 4 percentage points in the median, but by 19 to 28 in copper, TiN and AuAl₂, and in an earlier test by 38 in VN."}, "notes": ["The spectrum is that of independent particles, without local fields or spin–orbit coupling. The free electrons' damping isn't calculated, but taken as 0.1 eV. The transitions between bands are smeared by 0.1 eV, and their lifetimes, which would smooth peaks and dips, are left out.", "A reflectance is a flat surface's at normal incidence, and the colour is that of its mirror reflection in daylight. They and ε are means over polarisations. The film is free-standing and has that mean ε, and the sunlight is AM1.5G. The sphere is far smaller than the wavelength, and a value for a range is a mean over photon energy. The dip is the lowest clear local minimum from 390 to 750 nm, and its place is only rough.", "The lowest plasmon is taken as the first energy at which ε₁ rises through zero with an ε₂ under 2, or under 5 if that zero is sharp. The strongest peak of energy loss can lie far higher. Over 8 eV ε₁ often grazes zero, so the plasmon can be many eV wide, and another zero could have counted. Its energy hasn't been tested against measurement."], "values": {"unscreened_plasma_energy_of_free_electrons_eV": 4.13, "least_unscreened_plasma_energy_over_polarisations_eV": 2.04, "polarisation_of_plasmon_and_onset": "in the direction in which the crystal conducts best", "lowest_plasmon_eV": 12.49, "interband_onset_eV": null, "reflectance_percent": {"450 nm": 31, "550 nm": 46, "633 nm": 56, "650 nm": 57}, "permittivity_at_633_nm": {"ε1": -5.0, "ε2": 12}, "dip_in_reflectance": {"wavelength_nm": 460, "reflectance_percent": 31}, "interband_ε2": {"0.5 eV": 45, "0.75 eV": 27, "1 eV": 23, "1.25 eV": 24, "1.5 eV": 19, "2 eV": 11, "3 eV": 8.6, "5 eV": 8.4}, "plasmonic_quality_−ε1/ε2_at_633_nm": 0.4, "colour_CIELAB": {"L*": 74, "a*": 4, "b*": 17, "C*": 18}, "sunlight_absorbed_by_an_opaque_piece_percent": 45, "daylight_through_a_10_nm_film_percent": 42, "width_of_hyperbolic_range_eV": 0.0, "absorption_of_a_small_sphere_in_water_um2_per_um3": {"400 to 700 nm": 23, "700 to 1350 nm": 6.9}, "mean_interband_ε2_from_800_to_2500_nm": 26}, "structure": {"cell": {"a": 4.73, "b": 4.665, "c": 10.316, "beta": 91.62}, "sites": [["Ba", "2e", 0.2423, 0.25, 0.2621], ["Pt", "2e", 0.254, 0.25, 0.6004], ["Pt", "2e", 0.8027, 0.25, 0.0025], ["Sb", "2e", 0.2874, 0.25, 0.8726], ["As", "2e", 0.7504, 0.25, 0.5002]], "relaxed_in": "r²SCAN", "starting_structure": "a calculated one from the Open Quantum Materials Database"}, "ground_state": {"method": "r²SCAN", "program": "dft", "energy_above_hull_meV_per_atom": 0, "magnetic_order": "none"}, "notes_on_the_results": {"notes": ["The free electrons' plasma energy is 4.13 eV (5.0 along b, 4.7 along a and 2.0 along c). The plasmon is given for light polarised in the direction in which the crystal conducts best. That polarisation's ε₁ first rises through zero at 2.59 eV, but with an ε₂ of 7.6 that is too damped to count as a plasmon. The lowest zero that is sharp, or has little loss, is the plasmon at 12.49 eV.", "Up to 8 eV, the mean ε₂ of the transitions between bands has a local peak of 8.6 at 3.4 eV. For light polarised in the direction in which the crystal conducts best, the ε₂ of the transitions between bands is already over 1 at 0.3 eV, the lowest energy that is looked at, so no onset is given. A clear window, in which it stays under 1 just above the plasmon, is looked for only where the plasmon lies under 5 eV.", "At 633 nm, depending on the polarisation, the reflectance runs from 54 to 58%, a contrast of 5 points by the unrounded values.", "Between 0.5 and 5 eV, a small sphere of it in water absorbs with its most prominent peak at 2.47 eV, where its cross-section for each volume is 29 μm² per μm³ and ε is −2.3 + 8.4i for the polarisation that absorbs most. By 5 eV that cross-section has risen further, to 45. The sphere's plasmon needs ε₁ near −3.5 and a small ε₂.", "From 6.28 eV to 7.68 eV, ε₁ is negative for one polarisation and positive for another, and that is the widest of several such stretches. But to count as hyperbolic it has to be larger in size than ε₂ in both, and no such range is 0.05 eV wide. Within that stretch it comes nearest at 6.72 eV, where ε is −0.98 + 5.8i along b and 0.93 + 5.5i along c."]}, "run_times": {"this_property": ["r²SCAN single point with independent-particle optics (10 atoms, 288 k-points, 144-point k-mesh for the optics, 173 bands, k·p interpolation between the k-points): 60 s on 16 vCPUs (AMD EPYC)."]}}